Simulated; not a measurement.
{"formula": "TiAuZn", "space_group": "P-6m2", "property": "magnetic ground state among collinear orders", "method": {"name": "r²SCAN", "program": "dft", "known_error": "On metals with no moment on V to Ni or in an f shell in our tests, it told rightly whether a magnet has a net moment or is an antiferromagnet in 4 of 7, gave moments to 7 of 18 that have no magnetic order, and made weak magnets' moments several times too large. Its competing phases and elements may have used any of our builds. Put on one zero, their energies agreed within 0.13 meV per atom in nine of ten, but about one magnetic run in fifty ended in another state."}, "notes": ["The moments are spins alone, and a site's is that within a sphere whose radius is about 0.4 of its atom's shortest bond.", "The values with spin–orbit coupling rest on a further run, with no atom moved and the spins started along c. All the others leave it out.", "r²SCAN can give a metal moments that are too large, or that the real one lacks, and can choose the wrong order."], "caution": "Some of these results are doubtful; see the notes after them.", "values": {"magnetic_order": "antiferromagnetic", "kind_of_order_is_decided_in_this_method": true, "net_moment_μB_per_formula_unit": 0.0, "site_moments_μB": {"Ti": [0.83, -0.83]}, "with_spin_orbit": {"sizes_of_spin_moments_μB": {"Ti": 0.82}}, "without_it_on_the_same_k_points": {"sizes_of_spin_moments_μB": {"Ti": 0.84}}, "list_of_orders": [{"order": "the ground state's order (spins opposed in none of the Ti–Ti pairs at 2.90 Å and 2/3 at 4.39 Å)", "energy_meV_per_magnetic_atom": -12.6}, {"order": "parallel spins (0.7 μB on Ti)", "energy_meV_per_magnetic_atom": 0}, {"order": "spins opposed in half of the Ti–Ti pairs at 2.90 Å and 2/3 at 4.39 Å (0.6 μB on Ti)", "energy_meV_per_magnetic_atom": 10.8}]}, "structure": {"cell": {"a": 4.386, "c": 2.903}, "sites": [["Ti", "1a", 0, 0, 0], ["Au", "1d", "1/3", "2/3", 0.5], ["Zn", "1f", "2/3", "1/3", 0.5]], "relaxed_in": "r²SCAN", "starting_structure": "a calculated one from the Alexandria database"}, "ground_state": {"method": "r²SCAN", "program": "dft", "energy_above_hull_meV_per_atom": 50}, "notes_on_the_results": {"notes": ["By their coarse meshes of k-points, the list's energies can be several meV off.", "The crystal lies 50 meV per atom above another structure of this formula, one built by analogy with a form of CeAuZn, in space group P6_3/mmc.", "Spins are parallel out to 2.90 Å, and opposed in 2/3 of the Ti–Ti pairs at 4.39 Å and in 2/3 at 5.26 Å. The spins form alternating (100) layers, 3.8 Å apart.", "This is the lowest state found from seven collinear starts. The list's distances and energies, per Ti, are from rougher runs with fewer k-points, on one structure close to the final one. With the two compared states relaxed and with the full k-points, this state lies 6.0 meV per Ti below parallel spins.", "By our own fit to the orders' energies, the couplings compete. So a non-collinear order, which this search leaves out, may be lower."]}}